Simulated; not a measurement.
{"formula": "InP", "space_group": "F-43m", "property": "relaxed structure and ground state", "method": {"name": "optB88-vdW", "program": "VASP 6.6.1", "in_general": "The crystal is relaxed with density functional theory in VASP, a plane-wave PAW code, using optB88-vdW, a nonlocal van der Waals functional, with spin. DFT starts from a learned potential's guess (PET-MAD or PET-OMat) where that lies near the starting structure, and from the starting structure too where the guess goes far. A few collinear magnetic orders are tried wherever a moment survives, and the relaxation keeps the starting symmetry unless such an order lowers it. All this is at 0 K, for perfectly ordered crystals, without zero-point energy, spin–orbit coupling or a Hubbard U. VASP gives the energies, forces and stresses, and our own optimiser moves the atoms and the cell, with the stress corrected for the finite cutoff."}, "values": {"volume_Å3_per_atom": 26.33, "density_g_per_cm3": 4.6, "formation_energy_eV_per_atom": -0.23, "band_gap_eV": 0.33, "least_direct_gap_eV": 0.33, "magnetic_order": "none"}, "structure": {"cell": {"a": 5.95}, "sites": [["In", "4a", 0, 0, 0], ["P", "4c", 0.25, 0.25, 0.25]], "relaxed_in": "optB88-vdW", "starting_structure": "a measured one from the Crystallography Open Database", "before_relaxation": {"space_group": "F-43m", "cell": {"a": 5.869}, "sites": [["In", "4a", 0, 0, 0], ["P", "4c", 0.25, 0.25, 0.25]]}}, "measured": ["Measured at an unlisted temperature: a = 5.869 Å (Wyckoff, Crystal Structures, volume 1, 1963; COD 9008852). The relaxed volume is 4.2% larger."], "notes_on_the_results": {"notes": ["Relaxed InP: space group F-43m, 2 atoms in the primitive cell, 26.33 Å³ per atom, 4.60 g/cm³", "Neighbours: In has 4 P at 2.58 Å [InP₄ tetrahedron]. P has 4 In at 2.58 Å.", "Formation energy: −0.230 eV per atom, from tetragonal In (space group I4/mmm) and black P (space group Cmce; measured enthalpies start from red P or else from white P, which lies higher).", "Magnetism: no moments survive from a start with parallel spins.", "Band gap (optB88-vdW): 0.33 eV, direct, at Γ."]}, "run_times": {"this_calculation": ["VASP, optB88-vdW single point, 2 runs (2 atoms): 10 s (5×5×5 k-mesh, spin-polarised, light settings) and 11 s (7×7×7 k-mesh) on 16 vCPUs (AMD EPYC).", "The learned potential PET-OMat, finite-difference Hessian to precondition DFT's relaxation (2 atoms): 7 s on 4 vCPUs (AMD EPYC).", "VASP, optB88-vdW relaxation (2 atoms, 6×6×6 k-mesh, 3 steps): 29 s on 16 vCPUs (Intel Xeon).", "VASP, optB88-vdW single point with band energies (2 atoms, 7×7×7 k-mesh, bands at 100 k-points): 27 s on 16 vCPUs (AMD EPYC).", "Together these used 21 vCPU-minutes."]}}